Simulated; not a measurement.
{"formula": "Co3FeS4", "space_group": "P-43m", "property": "orbital make-up of the electronic states", "method": {"name": "r²SCAN, with Löwdin's projections of the states", "program": "our DFT code", "known_error": "In our tests on 61 crystals, our DFT code and VASP agreed within 0.05 eV on a centre and 1 point on a share nine times in ten, but another choice of orbitals often changes a share by 10 to 60% of itself, and typically moves a centre by 0.1 eV, or by 0.3 for an early metal's d and 0.7 for a metal's p."}, "notes": ["Our DFT code projects the states on free atoms' orbitals, made orthogonal by Löwdin's method, and our own script averages over energy, so counts and shares are approximate.", "A shell's centre is the mean energy of the middle 80% of its filled states, over all its element's atoms, and its marks are the means around their 10% and 90% points. Its count includes its share of the bonds, so a formally empty shell has one too.", "Energies are from the Fermi level, and states are counted down to −12 eV, or −17 for S 3p. A shell may have gaps between its marks, so its centre is a mean and needn't be a level. Weight in a distant band can pull a mark far out, and the centre too.", "Densities of states are of both spins, and are converged to about 5%, except beside narrow peaks and in dips. Those at the Fermi level are averaged over about 0.1 eV, so beside a steep edge they take in its tail.", "The rest of the states lies in shells that aren't named, such as most elements' outer s, or in no orbital, as between the atoms. Most metals' empty p shells aren't projected on, so their neighbours' counts and shares take in part of that weight.", "The remaining notes are on the crystal's structure and ground state.", "Without a U, r²SCAN can turn an insulating sulfide or selenide with moments into a metal, as r²SCAN did GaV₄S₈ in our tests, though most such metals had no gap in HSE06 either.", "r²SCAN can give a metal moments that are too large, or that the real one lacks, and can choose the wrong order."], "structure": {"cell": {"a": 5.256}, "sites": [["Co", "3c", 0, 0.5, 0.5], ["Fe", "1b", 0.5, 0.5, 0.5], ["S", "4e", 0.2546, 0.2546, 0.2546]], "relaxed_in": "r²SCAN", "starting_structure": "a calculated one from the Alexandria database"}, "values": {"filled_shells": {"Co 3d": {"electrons_per_atom": 7.6, "centre_eV": -2.72, "lower_mark_eV": -5.3, "upper_mark_eV": -0.9}, "Fe 3d": {"electrons_per_atom": 6.5, "centre_eV": -3.91, "lower_mark_eV": -6.1, "upper_mark_eV": -1.5}, "S 3p": {"electrons_per_atom": 4.7, "centre_eV": -4.62, "lower_mark_eV": -6.4, "upper_mark_eV": -1.7}}, "states_at_the_fermi_level_per_eV_per_atom": 0.37, "mean_states_per_eV_per_atom_in_ranges_from_the_fermi_level": {"−1.5 to 0 eV": 0.78, "−0.3 to 0 eV": 0.34, "0 to 0.3 eV": 0.38, "0 to 1.5 eV": 0.93}, "shares_at_the_fermi_level_percent": {"Co 3d": 77, "S 3p": 11, "Fe 3d": 3, "the rest": 9}, "states_at_the_fermi_level_per_eV_per_atom_of_its_element": {"Co 3d": 0.75, "Fe 3d": 0.085, "S 3p": 0.079}}, "ground_state": {"method": "r²SCAN", "program": "our DFT code", "energy_above_hull_meV_per_atom": 77, "magnetic_order": "ferrimagnetic"}, "notes_on_the_results": {"notes": ["Within 1.5 eV of the Fermi level the density of states, per eV and atom and averaged over about 0.1 eV, is highest (1.97) at −1.00 eV. It stays above half of that from −1.48 to −0.83 eV. Within 1.5 eV of the Fermi level it is lowest (0.068) at −0.50 eV."]}, "run_times": {"this_property": ["Our DFT code, r²SCAN single point with density of states (8 atoms, 7×7×7 k-mesh, 13×13×13 k-mesh for the density of states, spin-polarised): 23 s on 16 vCPUs (AMD EPYC)."]}}